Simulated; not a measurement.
{"formula": "Cs2CeU2Se6", "space_group": "C2/m", "property": "electric field gradients and quadrupole couplings", "method": {"name": "r²SCAN+rVV10", "program": "dft", "known_error": "In our tests on 74 crystals, none a known magnet or with a U, 83 quadrupole couplings lay typically 10% from the measured ones, but small ones can be far off, and in four salts with nearly degenerate d orbitals Fe's Mössbauer splittings were mostly 1.6 to 3 times too large."}, "notes": ["The gradients are for atoms at rest. Vzz is the tensor's principal value of largest size. A coupling is the size of eQVzz/h, for the isotope's tabulated quadrupole moment Q (Stone, IAEA, INDC(NDS)-0833, 2021). A site's number counts its element's sites in the structure's order.", "Spin–orbit coupling is left out, which can move the gradients at and beside Ce and U. In our tests it moved some heavy elements' by next to nothing, and Bi's in Bi₂Se₃ by over half.", "The gradients are those of the magnetic state, whose order, uneven filling of the orbitals or slight distortion can give a site a gradient or an asymmetry that the structure's symmetry forbids. Where it makes a site's atoms differ, the largest is given. An NQR line leaves out the hyperfine field of that order, which would split it.", "The remaining notes are on the crystal's structure and ground state.", "r²SCAN leaves the 4f electron of trivalent Ce at the Fermi level, which can make an insulator a metal. A partly filled 4f shell has several states in r²SCAN, and a calculation can end in one that is up to 0.1 eV per atom above the lowest.", "A partly filled 5f shell has several states in r²SCAN, and a calculation can end in one that is up to 0.1 eV per atom above the lowest, with another gap and another ranking of the magnetic orders.", "The ground state's moments on uranium are the spins alone, without the orbital moments that spin–orbit coupling brings. The real moments on uranium, and their order, may be quite different, or they may vanish.", "r²SCAN puts the filled 5f levels of uranium too high and the empty ones too low, so the real gap may be much wider than r²SCAN's.", "r²SCAN+rVV10 can choose the wrong magnetic order, or give one to a crystal that really has none."], "caution": "The crystal's structure or ground state is in some doubt; see the notes after the results.", "values": {"sites": {"Cs": {"Vzz_1e21_V_per_m2": -10.2, "asymmetry": 0.09, "Vzz_axis": "at 42° to its shortest bond (to Se)", "isotope": "133Cs", "quadrupole_coupling_size_MHz": 0.848, "highest_NQR_line_MHz": 0.182}, "Ce": {"Vzz_1e21_V_per_m2": null}, "U": {"Vzz_1e21_V_per_m2": null}, "Se1": {"Vzz_1e21_V_per_m2": -1.11, "asymmetry": 0.11}, "Se2": {"Vzz_1e21_V_per_m2": 1.03, "asymmetry": 0.79}}}, "structure": {"cell": {"a": 7.442, "b": 12.825, "c": 8.781, "beta": 106.1}, "sites": [["Cs", "4g", 0, 0.1644, 0], ["Ce", "2c", 0, 0, 0.5], ["U", "4h", 0, 0.3337, 0.5], ["Se", "4i", 0.2822, 0, 0.3151], ["Se", "8j", 0.2294, 0.1719, 0.6859]], "relaxed_in": "r²SCAN+rVV10", "starting_structure": "a calculated one from the Alexandria database"}, "ground_state": {"method": "r²SCAN+rVV10", "program": "dft", "energy_above_hull_meV_per_atom": 5, "magnetic_order": "ferromagnetic", "kind_of_order_is_decided_in_this_method": false}, "notes_on_the_results": {"notes": ["In 10²¹ V/m², Vzz comes out as +4.54 (asymmetry 0.01) at Ce and +8.39 (asymmetry 0.06) at U. That isn't given as a value, since the f shell may be partly filled, and this calculation can't be relied on for which of its orbitals are filled.", "The remaining notes are on the crystal's structure and ground state.", "The magnetic order is undecided, since an order that lay near or below parallel spins in rougher runs has no final run on this structure."]}, "run_times": {"this_property": ["r²SCAN+rVV10 single point with electric field gradients, with its SCF unconverged, 2 runs (22 atoms, 60 k-points, spin-polarised): 17 to 27 min each on 16 vCPUs (Intel Xeon).", "r²SCAN+rVV10 single point with electric field gradients (22 atoms, 60 k-points, spin-polarised): 22 min on 32 vCPUs (AMD EPYC).", "Together these used 23 vCPU-hours."]}}